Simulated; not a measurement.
{"formula": "Sn6As2TeS3", "space_group": "C2/m", "property": "Mössbauer parameters", "of": {"nucleus": "119Sn"}, "method": {"name": "r²SCAN+rVV10", "program": "dft", "known_error": "In our tests its isomer shifts missed 27 measured ones by 0.12 mm/s on average, and its splittings were typically a quarter off, and too large for tin(II)."}, "notes": ["The parameters are for atoms at rest. Velocities are for the γ ray of 23.87 keV. The splitting has the sign of eQVzz, for the excited level's tabulated quadrupole moment Q of −132 mb (Stone, IAEA, INDC(NDS)-0833, 2021). A site's number counts its element's sites in the structure's order.", "The isomer shift is against CaSnO₃ or SnO₂, from the density at the nucleus by a straight line that is fitted to the measured shifts of 27 sites. How well it ranks similar crystals hasn't been tested.", "Spin–orbit coupling is left out, which can move the gradients at and beside Sn and Te. In our tests it moved some heavy elements' by next to nothing, and Bi's in Bi₂Se₃ by over half."], "caution": "The crystal's structure or ground state is in some doubt; see the notes after the results.", "values": {"sites": {"Sn1": {"isomer_shift_mm_per_s": 2.9, "quadrupole_splitting_mm_per_s": 0.23, "Vzz_1e21_V_per_m2": -2.68, "asymmetry": 0.29, "Vzz_axis": "at 67° to its shortest bond (to S)"}, "Sn2": {"isomer_shift_mm_per_s": 3.12, "quadrupole_splitting_mm_per_s": -1.52, "Vzz_1e21_V_per_m2": 17.6, "asymmetry": 0.48, "Vzz_axis": "towards a neighbouring S"}, "Sn3": {"isomer_shift_mm_per_s": 3.18, "quadrupole_splitting_mm_per_s": 0.52, "Vzz_1e21_V_per_m2": -6.33, "asymmetry": 0.06, "Vzz_axis": "along its bonds to As and S"}}, "mean_isomer_shift_mm_per_s": 3.06}, "structure": {"cell": {"a": 17.464, "b": 4.062, "c": 8.574, "beta": 97.46}, "sites": [["Sn", "4i", 0.165, 0, 0.568], ["Sn", "4i", 0.1912, 0, 0.0972], ["Sn", "4i", 0.4928, 0, 0.7331], ["As", "4i", 0.3255, 0, 0.689], ["Te", "2a", 0, 0, 0], ["S", "2c", 0, 0, 0.5], ["S", "4i", 0.353, 0, 0.2359]], "relaxed_in": "r²SCAN+rVV10", "starting_structure": "a calculated one from the Alexandria database"}, "ground_state": {"method": "r²SCAN+rVV10", "program": "dft", "energy_above_hull_meV_per_atom": 89, "magnetic_order": "none"}, "notes_on_the_results": {"notes": ["By Löwdin's projections, Sn1's valence shell holds 1.66 s and 1.89 p electrons, of which the p orbital along the axis of Vzz holds 0.66 electrons, and the two across it 0.62 each on average; Sn2's valence shell holds 1.75 s and 1.99 p electrons, of which the p orbital along the axis of Vzz holds 0.57 electrons, and the two across it 0.71 each on average; Sn3's valence shell holds 1.74 s and 1.90 p electrons, of which the p orbital along the axis of Vzz holds 0.65 electrons, and the two across it 0.62 each on average. These counts move charge from anions to cations, so they compare only between sites with like neighbours, and to about 0.03 electron. In our tests an imbalance of under 0.2 electron followed the gradient poorly. In a few test crystals an s electron was worth about +3.6 mm/s of shift, and a p electron −0.4.", "The remaining notes are on the crystal's structure and ground state.", "The crystal's relaxation moved far from the starting structure."]}, "run_times": {"this_property": ["r²SCAN+rVV10 single point with electric field gradients, 2 runs (12 atoms): 16 s (360 k-points) and 23 s (648 k-points) on 16 vCPUs (AMD EPYC).", "r²SCAN+rVV10 single point (12 atoms, 360 k-points): 23 s on 16 vCPUs (AMD EPYC).", "Together these used 17 vCPU-minutes."]}}